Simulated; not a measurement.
{"formula": "CsAmPS4", "space_group": "P2_1/m", "property": "band gap", "method": {"name": "HSE06, without phonons or spin–orbit coupling", "program": "our DFT code", "known_error": "We have no test on such magnets, and in our tests on four magnetic dioxides of actinides HSE06 missed the measured gap by 0.3 eV on average."}, "notes": ["The least direct gap is taken within one spin.", "With americium this gap may depend on the code: in our one test, of its diiodide, VASP's was 0.4 eV narrower than our DFT code's.", "HSE06 with spin–orbit coupling isn't set up here for magnets.", "Spin–orbit coupling, which is left out, may change this gap.", "Coordinates of k are in the reciprocal axes of the conventional cell.", "The remaining notes are on the crystal's structure and ground state.", "Nearly all the compounds of Am from which the hull is built are copies of like elements' compounds, so a missing competing phase is likelier than usual.", "A partly filled 5f shell has several states in r²SCAN, and a calculation can end in one that is up to 0.1 eV per atom above the lowest, with another gap and another ranking of the magnetic orders. In our tests against measurement, r²SCAN bound trivalent americium too weakly, by about 0.8 eV for each Am atom, and tetravalent by 0.4. So it can make americium divalent where it really isn't.", "The ground state's moments on americium are the spins alone, without the orbital moments that spin–orbit coupling brings. In trivalent americium, the usual kind, the orbital moment cancels the spin, so americium may really have no moment.", "r²SCAN puts the filled 5f levels of americium too high and the empty ones too low, so the real gap may be much wider than r²SCAN's.", "The ground state's two gaps alone don't show whether spin–orbit coupling has inverted the bands.", "r²SCAN+rVV10 can choose the wrong magnetic order, or give one to a crystal that really has none."], "caution": "The crystal's structure or ground state is in some doubt; see the notes after the results.", "structure": {"cell": {"a": 6.188, "b": 6.717, "c": 9.612, "beta": 111.31}, "sites": [["Cs", "2e", 0.1806, 0.25, 0.4148], ["Am", "2e", 0.2905, 0.25, 0.969], ["P", "2e", 0.674, 0.25, 0.8094], ["S", "2e", 0.8597, 0.25, 0.0357], ["S", "2e", 0.8847, 0.25, 0.6898], ["S", "4f", 0.466, 0.0022, 0.7674]], "relaxed_in": "r²SCAN+rVV10", "starting_structure": "a guess, made by putting other elements into another crystal's structure, with its cell estimated from like compounds, by learned potentials and a fit to DFT's volumes"}, "values": {"band_gap_eV": 1.44, "gap_type": "indirect, but nearly direct", "valence_top_at": "Γ", "conduction_bottom_at": "zone-boundary point k = (0.5, 0, 0)", "least_direct_gap_eV": 1.46, "least_direct_gap_at": "zone-boundary point k = (0.5, 0, 0)", "band_gap_with_spin_orbit_eV": null}, "ground_state": {"method": "r²SCAN+rVV10", "program": "our DFT code", "energy_above_hull_meV_per_atom": 25, "band_gap_eV": 0.41, "band_gap_with_spin_orbit_eV": 0.07, "magnetic_order": "ferromagnetic", "kind_of_order_is_decided_in_this_method": false}, "notes_on_the_results": {"notes": ["Both edges belong to the majority spin.", "The remaining notes are on the crystal's structure and ground state.", "The magnetic order is undecided, since the lowest states are too close to rank with confidence."]}, "run_times": {"this_property": ["Our DFT code, HSE06 single point with band energies (14 atoms, 24 k-points, bands at 6 k-points, spin-polarised): 3.6 min on 16 vCPUs (AMD EPYC).", "Our DFT code, PBEsol+U single point (14 atoms, 12 k-points, spin-polarised): 20 s on 4 vCPUs (Intel Xeon).", "Our DFT code, HSE06 single point (14 atoms, 24 k-points, spin-polarised): 4.5 min on 16 vCPUs (Intel Xeon).", "Together these used 2.2 vCPU-hours."]}}